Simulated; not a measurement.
{"formula": "NiRhGe", "space_group": "Pnma", "property": "Bader charges", "method": {"name": "r²SCAN, with Bader's analysis of the density", "program": "our DFT code", "known_error": "In our tests on over 100 crystals, our DFT code's and VASP's mean charges of an element differed by 0.01 e in the median, and by about 0.3 e at most, in perchlorates, where our DFT code's match a calculation with all the electrons."}, "notes": ["A Bader charge is not an oxidation state: in a salt it's usually smaller, and in an alloy it also counts how the atoms share the space.", "Our own script averages the atoms' charges, and gives any maximum of the density on a bond between two like atoms of a non-metal or metalloid to those atoms.", "Electrons between the atoms, as in an electride, count as an atom's unless the density has a maximum there."], "values": {"mean_charges_e": {"Ni": -0.03, "Rh": -0.27, "Ge": 0.3}, "mean_basin_volumes_Å3": {"Ni": 10.8, "Rh": 15.5, "Ge": 12.1}}, "structure": {"cell": {"a": 5.718, "b": 3.742, "c": 7.175}, "sites": [["Ni", "4c", 0.1449, 0.25, 0.0576], ["Rh", "4c", 0.0405, 0.25, 0.683], ["Ge", "4c", 0.2457, 0.25, 0.375]], "relaxed_in": "r²SCAN", "starting_structure": "a calculated one from the Open Quantum Materials Database"}, "ground_state": {"method": "r²SCAN", "program": "our DFT code", "energy_above_hull_meV_per_atom": 0, "magnetic_order": "none"}, "run_times": {"this_property": ["Our DFT code, r²SCAN single point with Bader charges (12 atoms, 540 k-points): 66 s on 4 vCPUs (AMD EPYC)."]}}